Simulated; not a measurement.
{"formula": "KTl5Br6", "space_group": "C2/m", "property": "Bader charges", "method": {"name": "r²SCAN+rVV10, with Bader's analysis of the density", "program": "our DFT code", "known_error": "In our tests on over 100 crystals, our DFT code's and VASP's mean charges of an element differed by 0.01 e in the median, and by about 0.3 e at most, in perchlorates, where our DFT code's match a calculation with all the electrons."}, "notes": ["A Bader charge is not an oxidation state: in a salt it's usually smaller, and in an alloy it also counts how the atoms share the space.", "Our own script averages the atoms' charges, and gives any maximum of the density on a bond between two like atoms of a non-metal or metalloid to those atoms.", "The values leave out spin–orbit coupling.", "The remaining notes are on the crystal's structure and ground state.", "Without spin–orbit coupling, the gap in r²SCAN+rVV10 of a halide of Tl or Pb is typically about 10% too narrow.", "With spin–orbit coupling a gap in r²SCAN+rVV10 is usually too narrow, so it needn't be nearer the real one than the gap without."], "values": {"mean_charges_e": {"K": 0.84, "Tl": 0.67, "Br": -0.7}, "mean_basin_volumes_Å3": {"K": 21.6, "Tl": 33.1, "Br": 40.5}}, "structure": {"cell": {"a": 8.08, "b": 13.973, "c": 8.071, "beta": 109.43}, "sites": [["K", "2a", 0, 0, 0], ["Tl", "2d", 0, 0.5, 0.5], ["Tl", "4g", 0, 0.3341, 0], ["Tl", "4h", 0, 0.1684, 0.5], ["Br", "4i", 0.2439, 0, 0.7493], ["Br", "8j", 0.2455, 0.1642, 0.2455]], "relaxed_in": "r²SCAN+rVV10", "starting_structure": "a calculated one from the Alexandria database"}, "ground_state": {"method": "r²SCAN+rVV10", "program": "our DFT code", "energy_above_hull_meV_per_atom": 28, "magnetic_order": "none"}, "run_times": {"this_property": ["Our DFT code, r²SCAN+rVV10 single point with Bader charges (12 atoms, 96 k-points): 8 s on 16 vCPUs (AMD EPYC)."]}}